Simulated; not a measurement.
{"formula": "ScMnAl", "space_group": "Imma", "property": "pair of antisites", "of": {"defect": "Al and Mn on each other's sites", "charge": 0}, "method": {"name": "r²SCAN supercell, relaxed in a fixed cell", "program": "dft", "known_error": "It wasn't checked against measurement; in our tests larger cells changed it by up to 0.52 eV, and may change it by more where the two atoms aren't neighbours or leave their sites."}, "notes": ["Two nearby atoms of unlike elements, from among Al, Mn and Sc, were exchanged in an antiferromagnetic supercell of 48 atoms that repeats every 10.5 Å, and all atoms were relaxed in the fixed cell.", "The remaining notes are on the crystal's structure and ground state.", "r²SCAN can give a metal moments that are too large, or that the real one lacks, and can choose the wrong order.", "r²SCAN's large moments on Mn made several metals' volumes over 5% too large in our tests."], "caution": "The crystal's structure or ground state is in some doubt; see the notes after the results.", "structure": {"cell": {"a": 5.238, "b": 5.385, "c": 7.494}, "sites": [["Sc", "4e", 0, 0.25, 0.6229], ["Mn", "4c", 0.25, 0.25, 0.25], ["Al", "4a", 0, 0, 0]], "relaxed_in": "r²SCAN", "starting_structure": "a calculated one from the Alexandria database"}, "values": {"energy_to_exchange_two_nearby_atoms_eV": 0.02}, "ground_state": {"method": "r²SCAN", "program": "dft", "energy_above_hull_meV_per_atom": 12, "magnetic_order": "antiferromagnetic"}, "notes_on_the_results": {"notes": ["The cheapest pair is Al–Mn (2.65 Å), whose exchange takes 0.02 eV.", "The mean distance to the atoms that were nearest to each site goes from 2.67 to 2.64 Å with Mn on Al's site (3 Mn and 3 Al) and from 2.64 to 2.68 Å with Al on Mn's site (3 Mn and 3 Al).", "The exchanged atoms' moments: Mn +3.5 μB, against +3.5 on its own site. Each is counted in a sphere whose size follows the atom's shortest bond, so part of a change can come from that. It has a net moment of 0.71 μB.", "A learned potential (PET-OMat) gave DFT its first guess, and found no other low minimum by pushing the atoms around this pair, leaving aside any in which it goes back. Further pairs were relaxed only with that potential, which puts Mn–Sc (3.09 Å), Mn–Sc (3.14 Å), Al–Sc (3.09 Å) and Al–Sc (3.13 Å) higher, though it can misrank them.", "The remaining notes are on the crystal's structure and ground state.", "The crystal lies 12 meV per atom above another structure of this formula, one from our own calculations in space group P4_122.", "Against the structure on which the magnetic orders were first compared, the lowest one's relaxation strains the crystal by up to 3.7%."]}, "run_times": {"this_property": ["The learned potential PET-OMat, relaxations of a supercell with an antisite pair (48 atoms, 5 defect positions): 52 s on 16 vCPUs (AMD EPYC).", "r²SCAN relaxation in a fixed cell, 2 runs (48 atoms, 3×3×3 k-mesh, spin-polarised): 79 s (4 steps) and 2.0 min (5 steps) on 16 vCPUs (AMD EPYC).", "r²SCAN single point, 3 runs (spin-polarised): from 16 s (6 atoms, 1,536 k-points) to 4.4 min (48 atoms, 192 k-points) on 16 vCPUs (AMD EPYC), summing to 5.5 min.", "r²SCAN single point (6 atoms, 6×6×6 k-mesh, spin-polarised): 16 s on 4 vCPUs (Intel Xeon).", "Together these used 2.6 vCPU-hours.", "Its runs, timed or not, include those on the perfect crystal."]}}